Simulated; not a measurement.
{"formula": "Cu2HgSnSe3S", "space_group": "Cm", "property": "point defect", "of": {"defect": "F on Se's site", "site": ["Se", "2a", 0.611, 0, 0.1987]}, "method": {"name": "HSE06 supercell at one k-point, with the atoms held where r²SCAN left them after a search in PBEsol, and corrected for its size", "program": "VASP 6.6.1, with our DFT code for the band gap and the permittivities, and pydefect 0.10.1 for the correction", "known_error": "Twenty donors' levels were 0.13 eV from measured ones on average, but the eight deeper than 0.1 eV were 0.3 off and the worst 1.2; those tests had no host whose gap r²SCAN closes."}, "notes": ["Charges from +1 to −1 were calculated, in a supercell of 48 atoms whose images lie 10.8 Å apart. There, at one mean-value k-point, away from Γ, VASP relaxed 13 defect structures with PBEsol, and then, with r²SCAN, the best at each charge that the defect held. A relaxation stops, often at its first step in the second functional, once it is predicted to gain under 4 meV more in the first or 8 meV in the second, and that gain is counted. One that runs out of steps may have up to 50 meV left. The size correction (after Kumagai and Oba) uses a static permittivity of 16.1 to 18.6 by axis, from our DFT code's perturbation theory with r²SCAN. That functional gives this crystal next to no gap, so the permittivity is a rough one, from a coarse k-mesh that avoids the points of high symmetry. Of two sites it is on the one that is lowest at a charge of +1, by 0.00 eV in PBEsol. Its other charges were started only there, and on another site its levels may differ.", "Only the nearest neighbours are listed, so longer bonds may be left out.", "The remaining notes are on the crystal's structure and ground state.", "r²SCAN puts Cu's and Ag's filled d levels too high, so such a compound's gap is typically 0.6 to 1.1 eV too narrow, and can close."], "caution": "Some of these results are doubtful; see the notes after them.", "values": {"host_band_gap_eV": 0.41, "stable_charges": [1, 0], "further_charges_may_be_stable": true, "transition_levels": [{"charges": "+1/0", "above_valence_band_eV": null, "below_conduction_band_eV": null}]}, "structure": {"cell": {"a": 8.185, "b": 8.199, "c": 6.979, "beta": 125.59}, "sites": [["Cu", "4b", 0, 0.2354, 0], ["Hg", "2a", 0.4898, 0, 0.4815], ["Sn", "2a", 0.9987, 0, 0.4839], ["Se", "2a", 0.611, 0, 0.1987], ["Se", "4b", 0.1371, 0.2431, 0.7715], ["S", "2a", 0.0982, 0, 0.2107]], "relaxed_in": "r²SCAN", "starting_structure": "a calculated one from the Open Quantum Materials Database"}, "ground_state": {"method": "r²SCAN", "program": "our DFT code", "energy_above_hull_meV_per_atom": 11, "magnetic_order": "none"}, "notes_on_the_results": {"notes": ["VASP then ran HSE06 on two of the defect's structures and on the perfect cell, with the atoms held. Those are the states that were stable in r²SCAN or might become so, and the hybrid hasn't tested any other charge. The valence-band top is the perfect cell's highest level, moved by r²SCAN's step from its k-point to the true top, and the gap of 0.4 eV is HSE06's by our DFT code. Spin–orbit coupling is left out, and may narrow that gap by up to a few tenths of an eV.", "As the Fermi level rises through the gap, the defect's charge goes from +1 to 0. (+1/0) isn't settled: at a charge of 0, not every starting structure settled in the search for a distortion that traps its electron. It isn't known whether the defect can turn negative.", "Counting from the valence-band top, the study from r²SCAN's energies, in the same gap, has (+1/0) not settled.", "At a charge of +1, it has 1 Sn at 1.97 Å, where Se had 2 Cu at 2.45 Å, 1 Sn at 2.58 Å and 1 Hg at 2.68 Å (of which 2 Cu are now 3.30 to 3.52 Å away and 1 Hg is now 3.28 Å away), and lies 0.8 Å off the site.", "In HSE06 some of the charge is in a band at a charge of 0, so that state is left out.", "These further numbers aren't settled. A state at a charge of 0 isn't counted, since some of the charge is in a band. If it is counted, then by HSE06's own states, at +1 and 0, (+1/0) lies 0.91 eV inside the conduction band. The energy of so spread an electron depends on the cell. At its one k-point, the perfect crystal's lowest empty level lies 1.15 eV above the conduction-band bottom, and the electron gains up to 0.11 eV by exchange with itself.", "In r²SCAN the crystal's bands meet or nearly do, so its step to the valence-band top is rough."]}, "run_times": {"this_property": ["Our DFT code, r²SCAN single point (8 atoms, 60 k-points): 9 s on 4 vCPUs (Intel Xeon 6975P-C).", "Our DFT code, HSE06 single point with band energies, 2 runs (8 atoms, 75 k-points): 86 s (bands at 5 k-points) and 2.2 min (bands at 3 k-points) on 16 vCPUs (AMD EPYC).", "Our DFT code, HSE06 single point (8 atoms, 75 k-points): 80 s on 16 vCPUs (AMD EPYC).", "Our DFT code, r²SCAN single point with band energies (8 atoms, 100 k-points, bands at 4 k-points): 17 s on 4 vCPUs (Intel Xeon 6975P-C).", "Our DFT code, r²SCAN DFPT permittivity and Born charges with their ground state (8 atoms, 45 k-points): 6.6 min on 4 vCPUs (AMD EPYC 9R45).", "Our DFT code, r²SCAN DFPT Γ-point phonons with their ground state (8 atoms, 45 k-points): 35 min on 4 vCPUs (AMD EPYC 9R45).", "pydefect, finite-size charge corrections, 18 runs: 2 to 4 s each on 4 vCPUs (Intel Xeon), summing to 46 s.", "Its runs, timed or not, include those on the perfect crystal, and the semilocal search for the defect's structures."]}}